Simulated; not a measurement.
{"formula": "Sb2Se3", "space_group": "Pnma", "property": "relaxed structure and ground state", "method": {"name": "OFR2", "program": "VASP 6.6.1", "in_general": "The crystal is relaxed with density functional theory in VASP, a plane-wave PAW code, using OFR2, a meta-GGA functional that takes the density's Laplacian in place of the orbitals' kinetic energy, with spin. DFT starts from a learned potential's guess (PET-MAD or PET-OMat) where that lies near the starting structure, and from the starting structure too where the guess goes far. A few collinear magnetic orders are tried wherever a moment survives, and the relaxation keeps the starting symmetry unless such an order lowers it. All this is at 0 K, for perfectly ordered crystals, without zero-point energy, spin–orbit coupling, a Hubbard U or long-range dispersion forces. VASP gives the energies, forces and stresses, and our own optimiser moves the atoms and the cell, with the stress corrected for the finite cutoff. In our tests 14 of 17 magnets with up to four atoms gave a result, for 4 to 38 core-hours each, and most larger ones hadn't after three hours on 16 CPUs. Its stress missed its energy's slope by enough to move the volumes of elemental H, Mn and Fe by 4 to 5%, and its forces on Zr were noisy by up to 0.08 eV/Å. Two elements that it doesn't take here converged in it to energies that seem too low by over 0.1 eV per atom, and a compound could do the same.", "caveats": ["In our tests this functional took one or more elements, which it isn't run on, to energies that seem too low by over 0.1 eV per atom. A compound could do the same."]}, "structure": {"cell": {"a": 12.005, "b": 3.974, "c": 11.443}, "sites": [["Sb", "4c", 0.0287, 0.25, 0.1705], ["Sb", "4c", 0.3546, 0.25, 0.9622], ["Se", "4c", 0.0523, 0.25, 0.6305], ["Se", "4c", 0.2108, 0.25, 0.3057], ["Se", "4c", 0.3718, 0.25, 0.5523]], "relaxed_in": "OFR2", "starting_structure": "a measured one from the Crystallography Open Database", "before_relaxation": {"space_group": "Pnma", "cell": {"a": 11.68, "b": 3.98, "c": 11.58}, "sites": [["Sb", "4c", 0.0305, 0.25, 0.172], ["Sb", "4c", 0.3522, 0.25, 0.9603], ["Se", "4c", 0.0534, 0.25, 0.6268], ["Se", "4c", 0.2132, 0.25, 0.3065], ["Se", "4c", 0.3698, 0.25, 0.5566]]}}, "values": {"volume_Å3_per_atom": 27.3, "density_g_per_cm3": 5.85, "formation_energy_eV_per_atom": -0.26, "band_gap_eV": 0.93, "least_direct_gap_eV": 0.94, "magnetic_order": "none"}, "measured": ["Measured at an unlisted temperature: a = 11.680 Å, b = 3.980 Å and c = 11.580 Å (Zeitschrift für anorganische und allgemeine Chemie 263, 280, 1953; COD 1537807). The relaxed volume is 1.4% larger. In the measured cell, the relaxed fractional coordinates put every atom within 0.06 Å of its measured place."], "notes_on_the_results": {"notes": ["Relaxed Sb₂Se₃: space group Pnma, 20 atoms in the primitive cell, 27.30 Å³ per atom, 5.85 g/cm³", "Neighbours: Sb1 has 6 Se (3 at 2.68 and 3 at 3.17 Å). Sb2 has 5 Se (1 at 2.60, 2 at 2.79 and 2 at 2.99 Å) [SbSe₅ square pyramid; 2 more Se at 3.52 Å]. Se1 has 5 Sb (1 at 2.60, 2 at 2.99 and 2 at 3.17 Å). Se2 has 3 Sb (1 at 2.68 and 2 at 2.79 Å). Se3 has 3 Sb (2 at 2.68 and 1 at 3.17 Å, the nearest two 96° apart). The shortest Sb–Sb distance is 3.97 Å.", "The strongest bonds, judged by their lengths, form chains, and the shortest contact between those is Sb–Se at 3.17 Å.", "Formation energy: −0.260 eV per atom, from rhombohedral Sb (space group R-3m) and trigonal Se (space group P3_121).", "Magnetism: no moments survive from a start with parallel spins.", "Band gap (OFR2): 0.93 eV, indirect, from a point near k = (0, 0, 0.19) to a point near k = (0, 0, 0.33). At their nearest, the two edges' k-points lie 0.08 Å⁻¹ apart. The least direct gap is 0.94 eV, at a point near k = (0, 0, 0.23). Here k is in the reciprocal axes of the conventional cell."]}, "run_times": {"this_calculation": ["VASP, OFR2 single point (20 atoms, 12 k-points, spin-polarised, light settings): 16 min on 4 vCPUs (AMD EPYC).", "The learned potential PET-OMat, finite-difference Hessian to precondition DFT's relaxation, 2 runs (20 atoms): 10 to 12 s each on 4 vCPUs.", "VASP, OFR2 relaxation, 2 runs (20 atoms): 13 min (40 k-points, 4 steps) and 31 min (12 k-points, 7 steps) on 16 vCPUs.", "VASP, OFR2 single point with band energies (20 atoms, 20 k-points, bands at 141 k-points): 16 min on 16 vCPUs (Intel Xeon).", "Together these used 17 vCPU-hours."]}}